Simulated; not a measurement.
{"formula": "La2Mg2Co15", "space_group": "R-3m", "property": "relaxed structure and formation energy", "method": {"name": "r²SCAN", "program": "dft", "known_error": "On magnetic metals in our tests, it missed measured formation enthalpies by 0.08 eV per atom and volumes by 2% on average. Its competing phases and elements may have used any of our builds. Put on one zero, their energies agreed within 0.13 meV per atom in nine of ten, but about one magnetic run in fifty ended in another state."}, "notes": ["A learned potential took the relaxation's first steps, and DFT finished it. No distortion of lower symmetry was looked for, except any that an order of spins or orbitals brings, so the crystal may be unstable against one.", "The hull is built from a list of measured and predicted phases of these elements, in the same method. Most of those were relaxed by a learned potential and then loosely by DFT, which in a few left the potential's cell as it was.", "In our tests the cohesive energies of 22 transition metals missed by 0.4 eV per atom on average, and a compound carries its elements' errors in proportion.", "The states at the Fermi level are averaged over about 0.1 eV.", "A label such as Co1 counts that element's sites, in the structure's order.", "The formation energy is relative to double hcp La, hcp Mg and ferromagnetic fcc Co (lower in r²SCAN than its usual form).", "Our list of phases has no other structure of this formula, so none was compared.", "r²SCAN puts the magnetic metals Cr, Fe and Co too low in energy beside many of their compounds, so one that has been made can seem unstable, most of all where that element is among its competing phases. In our tests, the formation energies of CoSb, Co₂P, Zr₂Co, HfCo₂, FeGe, FeSi and Cr₃Si lay about 0.1 to 0.2 eV per atom above measured ones, but those of Pt's alloys with Cr or Fe (CrPt₃, FePt, FePt₃ and Fe₃Pt) lay about as far below.", "r²SCAN can give a metal moments that are too large, or that the real one lacks, and can choose the wrong order."], "structure": {"cell": {"a": 8.568, "c": 12.316}, "sites": [["La", "6c", 0, 0, 0.3538], ["Mg", "6c", 0, 0, 0.1045], ["Co", "9d", 0.5, 0, 0.5], ["Co", "18f", 0.2846, 0, 0], ["Co", "18h", 0.1674, 0.8326, 0.4879]], "relaxed_in": "r²SCAN", "before_relaxation": {"source": "a calculated one from the Alexandria database", "space_group": "R-3m", "cell": {"a": 8.545, "c": 12.326}, "sites": [["La", "6c", 0, 0, 0.3528], ["Mg", "6c", 0, 0, 0.1048], ["Co", "9d", 0.5, 0, 0.5], ["Co", "18f", 0.2874, 0, 0], ["Co", "18h", 0.1665, 0.8335, 0.4853]]}}, "values": {"formation_energy_eV_per_atom": 0.056, "energy_above_hull_meV_per_atom": 89, "cohesive_energy_eV_per_atom": 4.27, "band_gap_eV": 0.0, "states_at_fermi_level_per_eV_per_atom": 0.81, "unenhanced_sommerfeld_coefficient_mJ_per_K2_per_mol_of_atoms": 1.9, "density_g_per_cm3": 7.7, "volume_Å3_per_atom": 13.74, "magnetic_order": "ferromagnetic", "kind_of_order_is_decided_in_this_method": true, "net_moment_μB_per_formula_unit": 23.87, "dimensions_of_bonding": 3, "is_polar": false, "nearest_neighbours_Å": {"Co–Co": 2.41, "Mg–Mg": 2.57, "La–Co": 2.98}, "neighbours": {"La": "18 Co at 2.98 to 3.38 Å, 1 Mg at 3.07 Å and 1 La at 3.60 Å", "Mg": "1 Mg at 2.57 Å, 12 Co (3 at 2.59, 3 at 2.63 and 6 at 2.76 Å) and 1 La at 3.07 Å", "Co1": "8 Co (4 at 2.41 and 4 at 2.47 Å), 2 Mg at 2.59 Å and 2 La at 3.38 Å [icosahedron]", "Co2": "8 Co at 2.41 to 2.65 Å, 2 Mg at 2.76 Å and 2 La at 3.10 Å [distorted icosahedron]", "Co3": "8 Co at 2.47 to 2.65 Å, 1 Mg at 2.63 Å and 3 La (1 at 2.98, 1 at 3.16 and 1 at 3.27 Å) [distorted icosahedron]"}, "lowest_mixture_of_other_formulas": [{"formula": "LaCo13", "space_group": "Fm-3c", "share_of_atoms": 0.81, "formation_energy_eV_per_atom": -0.012, "structure_is_from": "the Materials Project"}, {"formula": "LaMg3", "space_group": "Fm-3m", "share_of_atoms": 0.14, "formation_energy_eV_per_atom": -0.152, "structure_is_from": "the Materials Project"}, {"formula": "LaCo3", "space_group": "R-3m", "share_of_atoms": 0.049, "formation_energy_eV_per_atom": -0.036, "structure_is_from": "Alexandria"}], "energy_above_that_mixture_meV_per_atom": 89}, "run_times": {"relaxation_and_ground_state": ["The learned potential PET-OMat, first guess at the structure, which DFT may not use (19 atoms): 10 s on 4 vCPUs (Intel Xeon).", "r²SCAN single point, 2 runs (19 atoms): 28 s (50 k-points, spin-polarised) and 49 s (196 k-points, light settings) on 4 vCPUs (Intel Xeon).", "r²SCAN single point, 14 runs (spin-polarised): from 8 s to 5.3 min (both of those: 19 atoms, 196 k-points, light settings) on 16 vCPUs (Intel Xeon), summing to 23 min.", "r²SCAN relaxation, 4 runs (spin-polarised): from 61 s (19 atoms, 400 k-points, 4 steps) to 6.7 min (38 atoms, 108 k-points, 7 steps) on 16 vCPUs (Intel Xeon), summing to 11 min.", "r²SCAN single point with band energies (19 atoms, 400 k-points, bands at 98 k-points, spin-polarised): 53 s on 16 vCPUs (Intel Xeon).", "Together these used 9.4 vCPU-hours."]}}